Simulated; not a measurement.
{"material": "amorphous SiO₂/largely crystalline HfO₂ with an oxide layer of Ge, at 10.9×10¹⁴ cations/cm²", "family": "thinner and thicker dipole layers between amorphous silica and largely crystalline hafnia", "design": {"dopant": "Ge", "codopant": null, "share": 50, "cations": 12}, "added_cations_1e14_per_cm2": {"Ge": 10.88}, "method": "Learned potentials made this structure. NEP89 quenched the two films, and PET-MAD relaxed them, and then, with every mass set to 25 u, melted the middle of the stack at 5000 K, held it at 3200 K for 4.5 ps, cooled it to 1400 K in 9 ps and then to 100 K, and relaxed it. r²SCAN at 500 eV (PAW, Γ point, dipole correction) then relaxed it for up to 12 steps, towards 0.12 eV/Å. Atoms tagged 0 stayed where the potentials put them, and those tagged 2 moved as one body. The undoped stacks' and crystalline oxides' values were calculated beforehand in the DFT code, with the same PAW files. A threshold shift is the vacuum step of a blank, which is the same stack with a layer of HfO₂, less this stack's. The blank's layer has as many cations as this one. What HSE06 adds to the blank is taken from a blank with eight. No cell was tested for whether bonds still join the silica to the hafnia.", "check_against_measurements": "At this dose the method failed its check. With La, Al and Y, mean shifts from the blank were 0.37 V off, where predicting no shift gives 0.29, though the three came out in the measured order. From the stack with no layer, which wasn't the check's zero, they were 0.20 V off. The measured values were interpolated or scaled from other doses, and the other elements and quantities are unchecked at this one. No measured shift was compared for Ge.", "limits": "There is no silicon channel, gate metal or fixed charge, and the layer was put at the interface by hand. The potentials have no explicit long-range electrostatics. PET-MAD's energies favour large dipoles more than r²SCAN's do, so it probably exaggerates differences between layers. The slab's free faces can set its gap. The melt's height is fixed by an assumed volume for each oxide, which the added thickness mostly repeats.", "note": "This is one small glass. Its step scatters from glass to glass by 0.6 to 1.2 V, depending on the layer, so only the mean of many is a prediction. A state's shares are as the DFT code divides it among the atoms, and another division would give other shares.", "zero_of_the_shifts": "The blank only adds HfO₂ to HfO₂, which should shift nothing, yet its vacuum step lies 0.41 ± 0.05 V from that of the stack with no layer, for an unknown cause. So the zero of these shifts is unsure by about that much, and those from the blank were mostly more negative than the measured ones. This layer's mean shift is negative from the blank and positive from the stack with no layer, so the calculation doesn't show which way it moves a threshold.", "threshold_shift_of_all_cells_V": {"mean": -0.323, "standard_error": 0.074, "cells": 127, "mean_from_the_stack_with_no_layer": 0.088}, "r2SCAN": {"vacuum_step_hafnia_less_silica_eV": -0.433, "slab_gap_eV": 3.37, "highest_filled_state_shares": {"O": 0.96, "Si": 0.0, "Hf": 0.04, "Ge": 0.0}, "lowest_empty_state_shares": {"O": 0.57, "Si": 0.01, "Hf": 0.12, "Ge": 0.31}, "threshold_shift_V": -1.344, "largest_force_left_eV_per_angstrom": 0.386, "dopants": {"Ge": {"effective_coordination_number": 3.88, "oxygen_bond_angstrom": 1.766, "share_of_its_oxygens_on_Si": 0.17, "share_of_its_oxygens_on_Hf": 0.57}}, "Si_O_Si_bridges": 43, "oxygens_on_one_Si": 10, "O_O_bonds": 1}, "structure_from_the_learned_potentials": {"cell_angstrom": [10.5, 10.5, 30.0], "elements": "O Si O Si O O O O O O Si O Si O O O O Si O Si O O O Si O O Si O O O O Si Si Si O O Si O Si O O O O O O O Si Si Si O Si O Si Si O Si O O O O Si O Si Si O O O O O O Si O O Hf O O O O O O O Hf O O Hf O O Hf Hf Hf Hf O O O O O Hf O O O O O Hf O Hf Hf Hf O Hf O Hf Hf O O O Hf O Hf Hf O O O O Hf O O O O O O Hf O O Hf O O Hf O O Hf Hf O O O Ge O O Ge O Ge O O Ge O O O Ge Ge O Ge Ge Ge O O O Ge Ge O O O O O O O O O O O Ge O", "tags": "100011000101101101011011100110011111000111001110001001111000010000000100112112122211122211122211212112212121122112112112212212222112221121122211111111111111111111111111111111111111", "positions_angstrom": [[1.523, 3.662, 9.6], [8.499, 0.38, 6.231], [6.005, 5.307, 7.823], [9.253, 5.872, 6.766], [3.178, 7.674, 16.415], [7.0, 4.117, 9.738], [2.183, 1.842, 8.012], [8.112, 10.235, 7.674], [0.698, 2.908, 6.092], [6.149, 8.949, 9.024], [9.8, 2.844, 6.939], [8.709, 5.278, 11.41], [1.054, 2.167, 9.083], [5.594, 0.103, 7.205], [2.749, 3.596, 11.86], [9.374, 0.69, 11.057], [1.512, 9.627, 7.68], [6.46, 8.3, 10.471], [10.091, 1.973, 8.275], [10.074, 6.018, 11.926], [4.33, 3.887, 9.587], [7.318, 10.379, 5.219], [6.961, 0.824, 9.699], [2.898, 4.215, 10.337], [7.744, 9.144, 11.029], [7.854, 5.862, 5.934], [1.434, 7.113, 5.917], [0.923, 10.075, 12.398], [2.543, 8.256, 9.68], [1.994, 0.681, 5.651], [9.397, 4.352, 7.305], [1.942, 9.084, 13.173], [0.382, 0.863, 11.607], [1.39, 3.539, 12.806], [0.433, 6.794, 10.777], [5.218, 8.531, 11.486], [5.011, 2.874, 6.016], [5.503, 6.865, 5.716], [4.252, 7.87, 5.724], [6.722, 6.712, 10.36], [2.266, 7.766, 12.263], [1.236, 1.096, 10.26], [9.069, 6.907, 8.03], [4.816, 9.271, 5.008], [9.063, 6.013, 9.176], [2.865, 5.823, 10.479], [7.783, 5.523, 10.104], [2.5, 8.381, 8.072], [2.096, 2.129, 6.407], [8.59, 2.023, 6.209], [2.013, 7.165, 10.778], [5.71, 4.23, 5.435], [5.738, 3.947, 8.7], [8.876, 7.783, 14.277], [7.406, 7.104, 14.338], [7.828, 0.282, 10.992], [0.504, 4.854, 12.532], [1.685, 7.072, 7.536], [0.053, 6.23, 5.798], [9.991, 10.393, 5.925], [1.025, 9.971, 6.15], [6.247, 4.706, 14.691], [6.66, 10.376, 8.387], [6.28, 5.552, 6.222], [3.852, 8.416, 7.191], [5.303, 1.534, 5.134], [3.381, 3.003, 5.982], [5.571, 2.79, 7.561], [1.128, 8.597, 5.322], [0.518, 2.203, 12.501], [5.718, 0.02, 5.582], [2.946, 6.941, 5.231], [1.02, 2.36, 21.108], [8.585, 9.699, 19.494], [6.38, 9.228, 23.172], [3.319, 6.149, 18.741], [1.383, 7.508, 20.402], [6.378, 3.981, 23.174], [9.912, 6.166, 18.813], [8.131, 3.655, 24.984], [8.13, 8.907, 24.985], [4.628, 5.096, 23.467], [4.729, 10.381, 16.455], [1.365, 10.222, 21.36], [9.486, 1.904, 20.957], [9.879, 9.229, 23.169], [1.137, 1.213, 24.932], [8.129, 10.344, 23.459], [1.151, 1.055, 17.746], [3.155, 1.819, 20.937], [0.954, 8.01, 16.402], [9.882, 1.255, 22.978], [4.631, 1.213, 24.931], [2.876, 3.982, 23.174], [6.529, 9.584, 19.951], [7.422, 0.628, 17.685], [4.63, 10.343, 23.46], [4.988, 2.722, 21.187], [1.127, 3.653, 24.992], [9.178, 8.28, 20.61], [2.845, 3.82, 20.059], [6.379, 6.506, 22.982], [2.879, 7.759, 24.564], [8.118, 5.362, 21.292], [2.879, 2.506, 24.559], [6.349, 4.213, 16.918], [9.88, 2.509, 24.56], [8.435, 8.534, 17.895], [2.266, 9.241, 19.992], [1.125, 8.906, 24.986], [1.129, 5.094, 23.466], [9.844, 6.482, 20.795], [5.702, 2.42, 16.531], [2.882, 1.259, 22.972], [9.883, 0.792, 19.324], [2.949, 6.048, 20.678], [4.625, 3.653, 24.988], [6.367, 4.339, 20.739], [6.198, 1.075, 20.845], [9.882, 3.978, 23.173], [8.122, 1.216, 24.929], [1.041, 5.164, 21.219], [1.135, 6.466, 24.936], [1.128, 10.345, 23.459], [5.196, 1.336, 19.082], [2.884, 6.509, 22.98], [2.878, 9.234, 23.177], [9.879, 6.505, 22.982], [8.131, 6.465, 24.937], [6.112, 8.003, 16.516], [9.885, 4.597, 17.753], [6.378, 1.256, 22.973], [4.63, 8.903, 24.985], [6.38, 7.757, 24.564], [2.368, 1.496, 16.268], [9.767, 3.772, 19.746], [9.88, 7.761, 24.561], [7.594, 2.658, 20.773], [4.716, 5.34, 21.355], [6.377, 2.508, 24.557], [8.131, 5.095, 23.464], [4.63, 6.462, 24.941], [2.48, 0.839, 19.275], [7.86, 5.745, 17.093], [2.926, 2.91, 15.438], [0.918, 3.228, 18.095], [4.203, 8.954, 18.62], [4.843, 8.772, 13.163], [1.248, 9.378, 17.941], [5.902, 6.474, 14.977], [3.282, 4.077, 16.696], [4.236, 2.702, 14.298], [1.091, 3.706, 19.967], [8.191, 0.287, 21.292], [6.147, 4.272, 18.823], [3.958, 7.97, 20.852], [7.306, 7.275, 17.723], [5.565, 3.456, 13.405], [7.704, 1.375, 14.939], [5.641, 0.993, 17.483], [5.338, 8.314, 19.86], [3.128, 5.8, 17.058], [1.394, 8.744, 14.645], [10.04, 0.951, 16.539], [5.981, 9.631, 14.157], [4.505, 8.722, 16.908], [7.436, 0.024, 13.876], [4.424, 0.144, 21.34], [3.422, 9.759, 13.321], [4.666, 7.198, 13.974], [5.026, 5.821, 16.488], [8.395, 3.284, 16.938], [8.753, 9.391, 13.962], [9.669, 7.583, 15.668], [6.323, 7.008, 19.195], [1.682, 3.574, 14.394], [9.691, 7.097, 13.062], [7.152, 0.848, 12.354], [8.442, 1.53, 16.524], [1.299, 6.009, 16.778]]}, "structure_after_r2SCAN": {"cell_angstrom": [10.5, 10.5, 30.0], "elements": "O Si O Si O O O O O O Si O Si O O O O Si O Si O O O Si O O Si O O O O Si Si Si O O Si O Si O O O O O O O Si Si Si O Si O Si Si O Si O O O O Si O Si Si O O O O O O Si O O Hf O O O O O O O Hf O O Hf O O Hf Hf Hf Hf O O O O O Hf O O O O O Hf O Hf Hf Hf O Hf O Hf Hf O O O Hf O Hf Hf O O O O Hf O O O O O O Hf O O Hf O O Hf O O Hf Hf O O O Ge O O Ge O Ge O O Ge O O O Ge Ge O Ge Ge Ge O O O Ge Ge O O O O O O O O O O O Ge O", "tags": "100011000101101101011011100110011111000111001110001001111000010000000100112112122211122211122211212112212121122112112112212212222112221121122211111111111111111111111111111111111111", "positions_angstrom": [[1.53, 3.671, 9.584], [8.499, 0.38, 6.231], [6.005, 5.307, 7.823], [9.253, 5.872, 6.766], [3.352, 7.754, 16.362], [7.015, 4.108, 9.721], [2.183, 1.842, 8.012], [8.112, 10.235, 7.674], [0.698, 2.908, 6.092], [6.178, 8.924, 8.981], [9.8, 2.844, 6.939], [8.75, 5.232, 11.396], [1.052, 2.174, 9.083], [5.594, 0.103, 7.205], [2.801, 3.579, 11.834], [9.372, 0.76, 11.168], [1.512, 9.627, 7.68], [6.535, 8.293, 10.425], [10.091, 1.973, 8.275], [10.113, 5.963, 11.937], [4.336, 3.893, 9.573], [7.318, 10.379, 5.219], [6.983, 0.8, 9.712], [2.906, 4.214, 10.327], [7.878, 9.096, 10.904], [7.854, 5.862, 5.934], [1.434, 7.113, 5.917], [0.967, 10.036, 12.344], [2.539, 8.252, 9.677], [1.994, 0.681, 5.651], [9.397, 4.352, 7.305], [1.999, 9.08, 13.147], [0.416, 0.869, 11.648], [1.486, 3.527, 12.838], [0.444, 6.784, 10.798], [5.327, 8.611, 11.448], [5.011, 2.874, 6.016], [5.503, 6.865, 5.716], [4.252, 7.87, 5.724], [6.752, 6.695, 10.364], [2.303, 7.74, 12.259], [1.213, 1.119, 10.268], [9.069, 6.907, 8.03], [4.816, 9.271, 5.008], [9.078, 6.034, 9.181], [2.87, 5.82, 10.46], [7.808, 5.503, 10.109], [2.5, 8.381, 8.072], [2.096, 2.129, 6.407], [8.59, 2.023, 6.209], [2.022, 7.157, 10.778], [5.71, 4.23, 5.435], [5.738, 3.947, 8.7], [8.952, 7.707, 14.332], [7.492, 7.012, 14.448], [7.867, 0.234, 10.993], [0.547, 4.785, 12.494], [1.685, 7.072, 7.536], [0.053, 6.23, 5.798], [9.991, 10.393, 5.925], [1.025, 9.971, 6.15], [6.206, 4.572, 14.575], [6.66, 10.376, 8.387], [6.28, 5.552, 6.222], [3.852, 8.416, 7.191], [5.303, 1.534, 5.134], [3.381, 3.003, 5.982], [5.571, 2.79, 7.561], [1.128, 8.597, 5.322], [0.65, 2.154, 12.597], [5.718, 0.02, 5.582], [2.946, 6.941, 5.231], [0.979, 2.499, 21.121], [8.653, 9.718, 19.513], [6.341, 9.311, 23.167], [3.54, 6.201, 18.707], [1.579, 7.663, 20.342], [6.338, 4.064, 23.168], [10.051, 6.173, 18.847], [8.091, 3.738, 24.979], [8.091, 8.99, 24.98], [4.589, 5.178, 23.462], [4.709, 10.454, 16.452], [1.336, 10.358, 21.372], [9.464, 1.963, 20.944], [9.84, 9.312, 23.163], [1.097, 1.296, 24.926], [8.089, 10.427, 23.453], [1.185, 1.083, 17.776], [3.091, 1.971, 20.972], [1.072, 8.066, 16.401], [9.843, 1.338, 22.972], [4.591, 1.296, 24.926], [2.837, 4.065, 23.169], [6.594, 9.591, 19.963], [7.493, 0.587, 17.574], [4.591, 10.426, 23.454], [4.959, 2.757, 21.148], [1.088, 3.736, 24.987], [9.262, 8.351, 20.683], [2.804, 3.948, 20.061], [6.34, 6.588, 22.977], [2.839, 7.842, 24.558], [8.079, 5.421, 21.278], [2.839, 2.589, 24.554], [6.336, 4.244, 16.911], [9.84, 2.592, 24.554], [8.634, 8.454, 18.004], [2.491, 9.404, 20.175], [1.086, 8.989, 24.981], [1.09, 5.177, 23.461], [9.763, 6.51, 20.809], [5.764, 2.433, 16.454], [2.842, 1.342, 22.966], [9.91, 0.852, 19.314], [2.974, 6.144, 20.627], [4.586, 3.736, 24.982], [6.319, 4.367, 20.724], [6.17, 1.094, 20.82], [9.843, 4.061, 23.168], [8.083, 1.299, 24.924], [1.0, 5.291, 21.189], [1.096, 6.549, 24.93], [1.089, 10.428, 23.453], [5.332, 1.358, 19.024], [2.844, 6.592, 22.974], [2.838, 9.316, 23.172], [9.84, 6.588, 22.977], [8.092, 6.548, 24.932], [6.311, 8.317, 16.766], [9.765, 4.596, 17.835], [6.338, 1.339, 22.968], [4.591, 8.986, 24.98], [6.341, 7.84, 24.558], [2.444, 1.678, 16.375], [9.679, 3.803, 19.763], [9.84, 7.844, 24.556], [7.55, 2.691, 20.776], [4.7, 5.374, 21.359], [6.338, 2.591, 24.552], [8.092, 5.178, 23.459], [4.59, 6.545, 24.936], [2.512, 0.955, 19.318], [7.934, 5.717, 17.178], [3.07, 2.986, 15.457], [0.905, 3.35, 18.126], [4.274, 8.984, 18.667], [4.895, 8.736, 13.124], [1.354, 9.498, 17.837], [5.945, 6.318, 14.765], [3.656, 4.262, 16.53], [4.26, 2.588, 14.25], [1.044, 3.832, 19.96], [8.188, 0.345, 21.282], [6.116, 4.253, 18.795], [4.112, 7.988, 20.927], [7.398, 7.298, 17.747], [5.633, 3.229, 13.35], [7.769, 1.323, 14.854], [5.726, 1.012, 17.416], [5.436, 8.29, 19.855], [3.271, 5.938, 17.026], [1.461, 8.775, 14.618], [10.121, 1.08, 16.497], [6.019, 9.492, 14.214], [4.636, 8.803, 16.957], [7.459, -0.092, 13.899], [4.321, 0.186, 21.278], [3.488, 9.738, 13.256], [4.757, 7.077, 13.743], [5.318, 6.047, 16.408], [8.353, 3.278, 16.87], [8.788, 9.293, 13.947], [9.776, 7.56, 15.7], [6.444, 6.983, 19.243], [1.839, 3.678, 14.4], [9.73, 6.99, 13.108], [7.089, 0.647, 12.349], [8.487, 1.543, 16.453], [1.504, 6.107, 16.727]]}, "run_times": ["melt and quench of 2 cells with the learned potential PET-MAD, 64 runs (180 atoms): 3,212 to 9,440 s each on 4 vCPUs (AMD EPYC, Intel Xeon).", "r²SCAN relaxation, 128 runs (180 atoms): 86 to 940 s each on 16 vCPUs (AMD EPYC, Intel Xeon).", "HSE06 single point, 4 runs (180 atoms): 495 to 1,134 s each on 16 vCPUs (AMD EPYC)."]}